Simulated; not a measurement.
{"formula": "PdAg6Au", "space_group": "P-6m2", "property": "optical response and colour of a metal", "method": {"name": "r²SCAN", "program": "dft", "known_error": "In our tests on 21 metals, its reflectance near 633 nm missed the measured one by 4 percentage points in the median, but by 19 to 28 in copper, TiN and AuAl₂, and in an earlier test by 38 in VN."}, "notes": ["The spectrum is that of independent particles, without local fields or spin–orbit coupling. The free electrons' damping isn't calculated, but taken as 0.1 eV. The transitions between bands are smeared by 0.1 eV, and their lifetimes, which would smooth peaks and dips, are left out.", "A reflectance is a flat surface's at normal incidence, and the colour is that of its mirror reflection in daylight. They and ε are means over polarisations. The film is free-standing and has that mean ε, and the sunlight is AM1.5G. The sphere is far smaller than the wavelength, and a value for a range is a mean over photon energy.", "r²SCAN puts the filled d bands of Ag too high, so any transitions from them begin too low, in a true metal by some tenths of an eV.", "The lowest plasmon is taken as the first energy at which ε₁ rises through zero with an ε₂ under 2, or under 5 if that zero is sharp."], "structure": {"cell": {"a": 5.752, "c": 4.742}, "sites": [["Pd", "1a", 0, 0, 0], ["Ag", "3j", 0.5003, 0.4997, 0], ["Ag", "3k", 0.8349, 0.1651, 0.5], ["Au", "1d", "1/3", "2/3", 0.5]], "relaxed_in": "r²SCAN", "starting_structure": "a calculated one from the Alexandria database"}, "values": {"unscreened_plasma_energy_of_free_electrons_eV": 6.91, "least_unscreened_plasma_energy_over_polarisations_eV": 6.58, "polarisation_of_plasmon_and_onset": "along c", "lowest_plasmon_eV": null, "interband_onset_eV": null, "reflectance_percent": {"450 nm": 58, "550 nm": 70, "633 nm": 75, "650 nm": 77}, "permittivity_at_633_nm": {"ε1": -12, "ε2": 7.7}, "interband_ε2": {"0.5 eV": 133, "0.75 eV": 34, "1 eV": 12, "1.25 eV": 6.0, "1.5 eV": 5.1, "2 eV": 7.0, "3 eV": 5.1, "5 eV": 4.0}, "plasmonic_quality_−ε1/ε2_at_633_nm": 1.6, "colour_CIELAB": {"L*": 87, "a*": -1, "b*": 10, "C*": 11}, "sunlight_absorbed_by_an_opaque_piece_percent": 21, "daylight_through_a_10_nm_film_percent": 43, "width_of_hyperbolic_range_eV": 0.0, "absorption_of_a_small_sphere_in_water_um2_per_um3": {"400 to 700 nm": 34, "700 to 1350 nm": 2.1}, "mean_interband_ε2_from_800_to_2500_nm": 27}, "ground_state": {"method": "r²SCAN", "program": "dft", "energy_above_hull_meV_per_atom": 14, "magnetic_order": "none"}, "notes_on_the_results": {"notes": ["The free electrons' plasma energy is 6.91 eV (6.6 across c and 7.5 along c). The plasmon is given for light polarised along c, where the crystal conducts best. That polarisation's ε₁ first rises through zero at 6.87 eV, but with an ε₂ of 2.2 that is too damped to count as a plasmon. With such a loss a zero counts only if its width is under a fifth of its energy, and this one's width is 4.36 eV. That polarisation has no plasmon up to 24 eV.", "Up to 8 eV, the mean ε₂ of the transitions between bands has a local peak of 7.0 at 2.0 eV. For light polarised along c, the ε₂ of the transitions between bands is already over 1 at 0.3 eV, the lowest energy that is looked at, so no onset is given.", "At 633 nm, depending on the polarisation, it reflects 76% across c and 74% along c, a contrast of 3 points by the unrounded values.", "The absorption of a small sphere of it in water has no strong, clear peak between 0.5 and 5 eV, but rises to 93 μm² per μm³ by 5 eV. The sphere's plasmon needs ε₁ near −3.5 and a small ε₂.", "From 6.52 eV to 6.87 eV, ε₁ is negative for one polarisation and positive for another. But to count as hyperbolic it has to be larger in size than ε₂ in both, and no such range is 0.05 eV wide. Within that stretch it comes nearest at 6.72 eV, where ε is 0.14 + 2.3i across c and −0.14 + 2.3i along c.", "The remaining notes are on the crystal's structure and ground state.", "The crystal lies 14 meV per atom above another structure of this formula, one from Alexandria in space group P4/mmm."]}, "run_times": {"this_property": ["r²SCAN single point with independent-particle optics (8 atoms, 576 k-points, 124 bands, k·p interpolation between the k-points): 78 s on 4 vCPUs (AMD EPYC)."]}}